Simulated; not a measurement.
{"formula": "Fe3Rh4Ir2", "space_group": "C2/m", "property": "altermagnetism and spin splitting", "method": {"name": "r²SCAN", "program": "dft", "known_error": "Its classing of a given order agreed with a second analysis for all 137 antiferromagnets in our tests, so it is as sure as the calculated order and structure."}, "notes": ["In the calculated order, spins are parallel out to 2.70 Å, and opposed in all of the Fe2–Fe2 pairs at 2.75 Å and in none of the Fe1–Fe2 pairs at 3.67 Å. An element's sites are numbered as they come in the structure. The real crystal's pattern can be another.", "The values leave out spin–orbit coupling.", "The remaining notes are on the crystal's structure and ground state.", "r²SCAN puts the magnetic metals Cr, Fe and Co too low in energy beside many of their compounds, so one that has been made can seem unstable, most of all where that element is among its competing phases.", "r²SCAN can give a metal moments that are too large, or that the real one lacks, and can choose the wrong order."], "values": {"is_altermagnet": false, "largest_spin_moment_within_a_sphere_μB": 3.21}, "structure": {"cell": {"a": 13.671, "b": 2.705, "c": 7.831, "beta": 123.39}, "sites": [["Fe", "2a", 0, 0, 0], ["Fe", "4i", 0.1131, 0, 0.6694], ["Rh", "4i", 0.2235, 0, 0.3338], ["Rh", "4i", 0.446, 0, 0.6602], ["Ir", "4i", 0.3358, 0, 0.0039]], "relaxed_in": "r²SCAN", "starting_structure": "a calculated one from the Alexandria database"}, "ground_state": {"method": "r²SCAN", "program": "dft", "energy_above_hull_meV_per_atom": 84, "magnetic_order": "antiferromagnetic"}, "notes_on_the_results": {"notes": ["It isn't an altermagnet, since a translation takes one spin's atoms to the other's, which makes the two spins' bands the same at every k-point. None of the orders that were searched is one."]}}